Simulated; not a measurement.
{"formula": "In3GaO6", "space_group": "R-3", "property": "point defect", "of": {"defect": "Mg on In's site"}, "method": {"name": "r²SCAN supercell at one k-point, searched from several starting structures in PBEsol, relaxed in VASP, given its energies by single points in our DFT code, corrected for its size, and set against HSE06's band edges", "program": "VASP 6.6.1 for the supercells' structures, with our DFT code for their energies, our DFT code for the band edges and the permittivity, and pydefect 0.10.1 for the correction", "known_error": "Twenty-four acceptors' levels were 0.26 eV from measured ones on average, and mostly too deep, and localised holes were up to 0.8 eV too deep; formation energies were 0.5 eV off for Schottky and Frenkel pairs, nearly all in halides, and a like calculation of neutral oxygen vacancies was 0.8 eV off. All those tests but the oxygen vacancies' had VASP's energies for the supercells, and not our DFT code's. The cells weren't relaxed again in our DFT code, which would usually change the energies only slightly. A capture's relaxation and emission peak are more sensitive to that."}, "notes": ["Charges from +3 to −1 were calculated, in a supercell of 80 atoms whose images lie 10.6 Å apart. There, at one mean-value k-point, away from Γ, VASP relaxed 14 defect structures with PBEsol, and then, with r²SCAN, the best at each charge that the defect held. A relaxation stops, often at its first step in the second functional, once it is predicted to gain under 4 meV more in the first or 8 meV in the second, and that gain is counted. One that runs out of steps may have up to 50 meV left. The size correction (after Kumagai and Oba) uses a static permittivity of 10.4 to 11.8 by axis.", "O₂ is taken as no richer than at 1000 K and 1 bar, and all else is at 0 K.", "The remaining notes are on the crystal's structure and ground state.", "The gap of an oxide of Zn, Cd, In or tetravalent Sn in r²SCAN is often half the real one."], "caution": "Some of these results are doubtful; see the notes after them.", "values": {"host_band_gap_eV": 3.0, "stable_charges": null, "transition_levels": [{"charges": "+2/0", "above_valence_band_eV": null, "below_conduction_band_eV": null}, {"charges": "0/-1", "above_valence_band_eV": null, "below_conduction_band_eV": null}], "formation_energy_with_fermi_level_at_valence_band_top_eV": {"+2": null, "+1": null, "0": 2.24, "-1": 3.28}, "formation_energy_with_fermi_level_in_mid_gap_eV": 1.78, "growth_for_these_energies": {"favours_the_defect": "most", "chemical_potentials_from_elements_at_0_K_eV": {"Mg": -5.19, "In": -2.98}, "in_equilibrium_with": ["the phases into which the crystal would decompose, in its place", "O₂ gas at 1000 K and 1 bar", "solid In₂O₃ from the Materials Project", "solid MgGa₂O₄ from OQMD"]}, "unpaired_electrons": {"+2": null, "0": 1, "-1": 0}, "capture_of_a_carrier": {"charge_before": 0, "captures": "electron", "zero_phonon_line_eV": 1.96, "relaxation_energy_eV": 1.02, "mean_phonon_energy_meV": 49, "huang_rhys_factor": 21.1, "classical_barrier_to_nonradiative_capture_eV": 0.21, "emission_peak_if_radiative_eV": 0.93, "emission_width_at_300_K_eV": 0.61}}, "structure": {"cell": {"a": 8.94, "c": 10.578}, "sites": [["In", "18f", 0.0426, 0.2667, 0.2067], ["Ga", "3a", 0, 0, 0], ["Ga", "3b", 0, 0, 0.5], ["O", "18f", 0.0241, 0.2036, 0.4026], ["O", "18f", 0.0268, 0.185, 0.883]], "relaxed_in": "r²SCAN", "starting_structure": "a calculated one from the Alexandria database"}, "ground_state": {"method": "r²SCAN", "program": "our DFT code", "energy_above_hull_meV_per_atom": 20, "magnetic_order": "none"}, "notes_on_the_results": {"notes": ["Aligned by the mean electrostatic potential, HSE06's valence-band top lies 0.74 eV below r²SCAN's, and its conduction-band bottom 0.22 eV above r²SCAN's, whose gap is 2.03 eV with the supercell's settings. Unless it is said below, a deep level stays put while those edges move, so its depth changes by that edge's shift.", "The formation energies and levels are from single points in our DFT code with r²SCAN, at the same k-point, on the structures that VASP relaxed: the perfect cell's and the defect's at charges of +3, +2, +1, 0 and −1, and also as the trapped hole distorts it. The elements' energies are our DFT code's too, as the chemical potentials are. The structures, the spins, the orbitals that decide which states count and the relaxation that follows a capture are VASP's. So are r²SCAN's own gap and band edges above, and the energy by which the perfect crystal traps a carrier, which therefore compares only roughly with the energies here.", "The level (+2/0) isn't settled, since if the localised hole comes out too deep, it comes out too near the valence band. At the level (0/−1) the hole is localised on a single O (one with 1 Ga, 2 In and 1 Mg neighbours). Its energy is taken from the orbital that it empties, in the distorted cell with that orbital filled, since r²SCAN would spread it out, and moves with the valence-band top from r²SCAN to HSE06.", "At a charge of −1, it has 6 O at 2.08 to 2.26 Å, where In had 6 O at 2.13 to 2.25 Å. At a charge of +2, with one unpaired electron and 75% of the atoms' spin on two O, it has 6 O at 1.99 to 2.32 Å, where In had 6 O at 2.13 to 2.25 Å, and lies 0.5 Å off the site, and one O atom has moved 1.5 Å off its site. At a charge of 0 the defect has the localised hole. 73% of its orbital is on one O. The O's bond to Ga, of 1.97 Å, lengthens by 0.09 Å, its 2 bonds to In, of 2.10 to 2.21 Å, lengthen by 0.08 Å, and its bond to Mg, of 2.20 Å, lengthens by 0.38 Å. The O moves 0.23 Å relative to those neighbours.", "These energies put the crystal 20 meV per atom above its competing phases of other formulas, which is within the functional's error, so it is taken as level with them, which narrows the chemical potentials' range or fixes them.", "At a charge of 0 the defect can capture an electron from the conduction-band bottom, which frees 1.96 eV. The atoms then move, by 2.6 amu^½ Å in mass-weighted distance, and give 1.02 eV to phonons, so the emission peaks at 0.93 eV. Of that relaxation, 0.29 eV is the correction for the cell's size, mostly for the ions' polarisation beyond it. The motion and its forces are only those within the cell. By the forces that set off that motion, the phonons' mean energy is 49 meV, and so the Huang–Rhys factor is 21. That makes the band 0.52 eV wide at half its height in the cold, and 0.61 eV at 300 K. The two states' parabolas cross 0.21 eV up, which is the classical barrier to capture without light. Any error in HSE06's gap passes into these energies. Stiff modes rule the phonons' mean energy, so the Huang–Rhys factor is a lower bound. In our tests in GaN, this method's emission peaks were 0.15 to 0.9 eV too low.", "By this method a hole also traps itself in the perfect crystal, by 0.37 eV, so no more than the rest of its depth binds it to the defect.", "Only the nearest neighbours are listed, so longer bonds may be left out. HSE06 often makes so wide a gap too narrow, by a few tenths of an eV or, in the widest, by over 2 eV, so levels may lie further from one edge or both than is given, and one just inside the true gap may be missed. The edges' error also passes into the formation energies of charged states, and of those with a shallow or localised carrier.", "With two or more holes, this defect may have a lower structure than the search found, since two O atoms can then bond, and not every pair was tried. So the values that this is likeliest to change aren't given, and the others are for the structures that were found."]}, "run_times": {"this_property": ["Our DFT code, r²SCAN single point, 8 runs: from 14 s (20 atoms, 54 k-points) to 54 s (80 atoms, 1 k-point, spin-polarised) on 4 vCPUs (Intel Xeon), summing to 4.2 min.", "Our DFT code, HSE06 single point with band energies (20 atoms, 54 k-points, bands at 2 k-points): 84 s on 16 vCPUs (AMD EPYC).", "Our DFT code, r²SCAN single point with band energies, 2 runs (20 atoms, 81 k-points): 14 s (bands at 4 k-points) and 17 s (bands at 14 k-points) on 4 vCPUs.", "Our DFT code, r²SCAN DFPT Γ-point phonons, permittivity and Born charges with their ground state (20 atoms, 54 k-points, further k-points of its own for the field's response): 79 s on 16 vCPUs (AMD EPYC).", "pydefect, finite-size charge corrections, 24 runs: 2 to 4 s each on 4 vCPUs, summing to 62 s.", "Its runs, timed or not, include those on the perfect crystal, and any on an element, but not those behind its hull of competing phases."]}}